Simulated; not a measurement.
{"formula": "C2H3ClCu2N4S", "space_group": "C2/c", "property": "orbital make-up of the electronic states", "method": {"name": "r²SCAN+rVV10, with Löwdin's projections of the states", "program": "our DFT code", "known_error": "In our tests on 61 crystals, our DFT code and VASP agreed within 0.05 eV on a centre and 1 point on a share nine times in ten, but another choice of orbitals often changes a share by 10 to 60% of itself, and typically moves a centre by 0.1 eV, or by 0.3 for an early metal's d and 0.7 for a metal's p."}, "notes": ["Our DFT code projects the states on free atoms' orbitals, made orthogonal by Löwdin's method, and our own script averages over energy, so counts and shares are approximate.", "A shell's centre is the mean energy of the middle 80% of its filled states, over all its element's atoms, and its marks are the means around their 10% and 90% points. Its count includes its share of the bonds, so a formally empty shell has one too.", "Energies are from the valence-band top, and states are counted down to −12 eV. A shell may have gaps between its marks, so its centre is a mean and needn't be a level. Weight in a distant band can pull a mark far out, and the centre too.", "The shares of the highest filled and the lowest empty state are means over any states that are degenerate with them. Those within 0.3 eV can differ, since a flatter band nearby can outweigh that state.", "The rest of the states lies in shells that aren't named, such as most elements' outer s, or in no orbital, as between the atoms. Most metals' empty p shells aren't projected on, so their neighbours' counts and shares take in part of that weight.", "The remaining notes are on the crystal's structure and ground state.", "r²SCAN+rVV10 puts Cu's and Ag's filled d levels too high, so such a compound's gap is typically 0.6 to 1.1 eV too narrow, and can close."], "caution": "Some of these results are doubtful; see the notes after them.", "values": {"filled_shells": {"Cu 3d": {"electrons_per_atom": 9.7, "centre_eV": -1.03, "lower_mark_eV": -3.3, "upper_mark_eV": -0.3}, "C 2p": {"electrons_per_atom": 2.6, "centre_eV": -6.19, "lower_mark_eV": -8.6, "upper_mark_eV": -3.5}, "N 2p": {"electrons_per_atom": 3.1, "centre_eV": -6.06, "lower_mark_eV": -10.2, "upper_mark_eV": -2.6}, "H 1s": {"electrons_per_atom": 0.6, "centre_eV": -6.38, "lower_mark_eV": -9.1, "upper_mark_eV": -4.2}, "S 3p": {"electrons_per_atom": 3.8, "centre_eV": -4.88, "lower_mark_eV": -7.8, "upper_mark_eV": -1.7}, "Cl 3p": {"electrons_per_atom": 5.6, "centre_eV": -4.01, "lower_mark_eV": -5.1, "upper_mark_eV": -1.3}}, "shares_within_0.3_eV_of_the_valence_band_top_percent": {"Cu 3d": 76, "N 2p": 8, "Cl 3p": 8, "S 3p": 2, "C 2p": 1, "the rest": 5}, "shares_within_0.3_eV_of_the_conduction_band_bottom_percent": {"N 2p": 82, "Cu 3d": 7, "C 2p": 2, "S 3p": 1, "Cl 3p": 1, "the rest": 7}, "shares_of_the_highest_filled_state_percent": {"Cu 3d": 73, "Cl 3p": 13, "N 2p": 8, "S 3p": 3, "the rest": 3}, "shares_of_the_lowest_empty_state_percent": {"N 2p": 83, "Cu 3d": 6, "C 2p": 1, "S 3p": 1, "the rest": 8}}, "structure": {"cell": {"a": 11.388, "b": 6.917, "c": 17.15, "beta": 102.66}, "sites": [["Cu", "8f", 0.1365, 0.118, 0.0025], ["Cu", "8f", 0.1363, 0.2768, 0.8099], ["C", "8f", 0.0986, 0.3307, 0.4004], ["C", "8f", 0.1901, 0.1318, 0.6505], ["N", "8f", 0.009, 0.2028, 0.6521], ["N", "8f", 0.0116, 0.1477, 0.5793], ["N", "8f", 0.12, 0.1952, 0.6982], ["N", "8f", 0.1251, 0.0963, 0.5767], ["H", "8f", 0.0011, 0.3455, 0.3816], ["H", "8f", 0.1232, 0.1807, 0.4149], ["H", "8f", 0.1324, 0.4252, 0.4511], ["S", "8f", 0.156, 0.4021, 0.3143], ["Cl", "8f", 0.2212, 0.3709, 0.087]], "relaxed_in": "r²SCAN+rVV10", "starting_structure": "a measured one from the Crystallography Open Database"}, "ground_state": {"method": "r²SCAN+rVV10", "program": "our DFT code", "energy_above_hull_meV_per_atom": 311, "magnetic_order": "none"}, "notes_on_the_results": {"notes": ["What a shell has below the lowest energy that is counted, as in the 2s bands of N, O and F, is left out, so its count can be short. That limit may run through a band here, so the marks and centres of N 2p may depend on it."]}, "run_times": {"this_property": ["Our DFT code, r²SCAN+rVV10 single point with density of states (52 atoms, 75 k-points, 400-point k-mesh for the density of states): 2.2 min on 16 vCPUs (AMD EPYC)."]}}